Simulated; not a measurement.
{"formula": "CdMn3Br8", "space_group": "R-3m", "property": "Bader charges", "method": {"name": "r²SCAN+U+rVV10 (U = 1.7 eV on Mn), with Bader's analysis of the density", "program": "our DFT code", "known_error": "In our tests on over 100 crystals, our DFT code's and VASP's mean charges of an element differed by 0.01 e in the median, and by about 0.3 e at most, in perchlorates, where our DFT code's match a calculation with all the electrons."}, "notes": ["A Bader charge is not an oxidation state: in a salt it's usually smaller, and in an alloy it also counts how the atoms share the space.", "Our own script averages the atoms' charges, and gives any maximum of the density on a bond between two like atoms of a non-metal or metalloid to those atoms.", "The remaining notes are on the crystal's structure and ground state.", "In our tests on five chlorides and bromides, the gap in r²SCAN with a U was up to 1.5 eV too narrow.", "r²SCAN+U+rVV10 can choose the wrong magnetic order, or give one to a crystal that really has none."], "structure": {"cell": {"a": 7.788, "c": 18.819}, "sites": [["Cd", "3a", 0, 0, 0], ["Mn", "9e", 0.5, 0, 0], ["Br", "6c", 0, 0, 0.253], ["Br", "18h", 0.1628, 0.8372, 0.5851]], "relaxed_in": "r²SCAN+U+rVV10 (U = 1.7 eV on Mn)", "starting_structure": "a calculated one from the Alexandria database"}, "values": {"mean_charges_e": {"Cd": 1.08, "Mn": 1.35, "Br": -0.64}, "mean_basin_volumes_Å3": {"Cd": 16.6, "Mn": 12.2, "Br": 34.4}}, "ground_state": {"method": "r²SCAN+U+rVV10", "program": "our DFT code", "energy_above_hull_meV_per_atom": 3, "magnetic_order": "antiferromagnetic"}, "run_times": {"this_property": ["Our DFT code, r²SCAN+U+rVV10 single point with Bader charges (24 atoms, 64 k-points, spin-polarised): 34 s on 16 vCPUs (AMD EPYC)."]}}